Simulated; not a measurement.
{"formula": "Ba7SrTi8O24", "space_group": "I4mm", "property": "point defect", "of": {"defect": "O vacancy", "site": ["O", "8d", 0.2466, 0, 0.8671]}, "method": {"name": "HSE06 supercell at one k-point, with the atoms relaxed from where r²SCAN left them after a search in PBEsol, and corrected for its size", "program": "VASP 6.6.1, with our DFT code for the band gap and the permittivities, and pydefect 0.10.1 for the correction", "known_error": "Seven anion vacancies' levels were 0.5 eV from measured ones on average; those tests had no relaxation in the hybrid."}, "notes": ["But for a few atoms, the crystal's cell is nearly 8 copies of a smaller one. The smaller cell's bands and phonon branches are folded into this one's zone, so a gap may be direct, or a state or mode lie at Γ, only by that folding.", "An element's sites are numbered in the order in which the structure lists them.", "In such a compound of Ti, HSE06's gap may be too wide as well as too narrow, and the levels' depths err with it.", "The remaining notes are on the crystal's structure and ground state.", "The gap in r²SCAN is typically 20 to 30% too narrow, by our tests."], "caution": "Some of these results are doubtful; see the notes after them.", "values": {"host_band_gap_eV": 3.36, "stable_charges": [2, 1, 0], "further_charges_may_be_stable": true, "transition_levels": [{"charges": "+2/+1", "above_valence_band_eV": 3.28, "below_conduction_band_eV": 0.08}, {"charges": "+1/0", "above_valence_band_eV": null, "below_conduction_band_eV": null}]}, "structure": {"cell": {"a": 7.928, "c": 16.353}, "sites": [["Ba", "2a", 0, 0, 0], ["Ba", "2a", 0, 0, 0.2486], ["Ba", "2a", 0, 0, 0.4981], ["Ba", "4b", 0, 0.5, 0.2488], ["Ba", "4b", 0, 0.5, 0.499], ["Sr", "2a", 0, 0, 0.7528], ["Ti", "8c", 0.2482, 0.2482, 0.6292], ["Ti", "8c", 0.2489, 0.2489, 0.8774], ["O", "8c", 0.2455, 0.2455, 0.7406], ["O", "8c", 0.2494, 0.2494, 0.9894], ["O", "8d", 0.2466, 0, 0.8671], ["O", "8d", 0.2481, 0, 0.6189], ["O", "8d", 0.251, 0, 0.1201], ["O", "8d", 0.2511, 0, 0.3679]], "relaxed_in": "r²SCAN", "starting_structure": "an ordered model of a disordered alloy, made by putting other elements into a structure from the Materials Project or the Crystallography Open Database and relaxing it with the learned potential PET-OMat"}, "ground_state": {"method": "r²SCAN", "program": "our DFT code", "energy_above_hull_meV_per_atom": 4, "magnetic_order": "none"}, "notes_on_the_results": {"notes": ["By its imaginary polar vibration the perfect crystal would distort at 0 K, and these numbers are for the undistorted form.", "Charges from +2 to 0 were calculated, in a supercell of 80 atoms whose images lie 9.9 Å apart. There, at one mean-value k-point, away from Γ, VASP relaxed 16 defect structures with PBEsol, and then, with r²SCAN, the best at each charge that the defect held. A relaxation stops, often at its first step in the second functional, once it is predicted to gain under 4 meV more in the first or 8 meV in the second, and that gain is counted. One that runs out of steps may have up to 50 meV left. The size correction (after Kumagai and Oba) uses a static permittivity taken as 23 to over 200 by axis. In our DFT code's perturbation theory with r²SCAN a polar vibration is imaginary, at 118i cm⁻¹, so the crystal has no static permittivity of its own, and that vibration is taken as real and very soft. Each of three sites of O had its own search through the charges. The numbers here are for the site O3, on which the defect costs least in r²SCAN, to within 0.1 eV, in mid-gap. Of the six sites that O has, only three were calculated.", "VASP then relaxed the perfect cell and two of the defect's structures in HSE06, on the same lattice. The perfect cell's atoms moved by up to 0.02 Å, which gained 0.10 eV, and the defect's structures were given the same moves beforehand. The valence-band top is the perfect cell's highest level, moved by r²SCAN's step from its k-point to the true top. The gap of 3.36 eV is HSE06's by our DFT code on r²SCAN's structure, plus the 0.04 eV by which relaxing widened it at the cell's k-point.", "With r²SCAN, VASP also ran the states that are stable or nearly so in a larger supercell, of 200 atoms whose images lie 15.0 Å apart, but at a charge of +1, a carrier that was held in the first cell didn't stay localised there. So they all keep the first cell's energies, of which that state's is less sure than usual.", "As the Fermi level rises through the gap, the defect's charge goes from +2 to +1, then 0. (+2/+1) lies 3.28 eV above the valence-band top and 0.08 eV below the conduction-band bottom. (+1/0) isn't settled: at a charge of 0, a further electron may well be held like the one before it, but this method can't show by how much. It isn't known whether the defect can turn negative.", "Counting from the valence-band top, the study from r²SCAN's energies, in HSE06's gap of 3.32 eV on r²SCAN's structure, has (+2/+1) at 3.11 eV; (+1/0) not settled. That study's energy at a charge of +1 isn't plain r²SCAN's, whose self-interaction tends to spread a carrier. The trapped electron's energy is taken from its orbital, as calculated in the same structure without that carrier. Not all of that study's levels are settled.", "At a charge of +2, its 2 nearest Ti (at first 1.98 Å away) move about 0.25 Å outwards. At a charge of +1, with one unpaired electron and 59% of the atoms' spin on one Ti, its 2 nearest Ti (at first 1.98 Å away) move about 0.25 Å outwards.", "The defect's own relaxation in HSE06 gained 0.04 eV at +2 and 0.06 eV at +1.", "The levels on the other sites are only for information, and are from r²SCAN's energies, counted from HSE06's valence-band top. On O1 it costs as much in mid-gap, and has (+2/+1) shallow, under 0.01 eV from the conduction-band bottom by a hydrogen-like model; (+1/0) shallow, under 0.01 eV from the conduction-band bottom by a hydrogen-like model. On O2 it costs 0.04 eV more in mid-gap, and has (+2/+1) at 3.25 eV; (+1/0) not settled. So a lower state on another site may have been missed."]}, "run_times": {"this_property": ["Our DFT code, r²SCAN single point (40 atoms, 16 k-points): 19 s on 4 vCPUs (AMD EPYC).", "Our DFT code, HSE06 single point with band energies (40 atoms, 16 k-points, bands at 4 k-points): 4.5 min on 16 vCPUs (AMD EPYC).", "Our DFT code, r²SCAN single point with band energies (40 atoms, 75 k-points, bands at 4 k-points): 18 s on 16 vCPUs (AMD EPYC).", "Our DFT code, r²SCAN DFPT Γ-point phonons, permittivity and Born charges with their ground state (40 atoms, 32 k-points, further k-points of its own for the field's response): 7.0 min on 16 vCPUs (AMD EPYC).", "pydefect, finite-size charge corrections, 24 runs: 3 to 8 s each on 4 vCPUs, summing to 88 s.", "Its runs, timed or not, include those on the perfect crystal, and the semilocal search for the defect's structures."]}}